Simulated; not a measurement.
{"formula": "Tl2SeO4", "space_group": "P2_12_12_1", "property": "electric field gradients and quadrupole couplings", "method": {"name": "r²SCAN", "program": "dft", "known_error": "In our tests on 74 crystals, 83 quadrupole couplings of various elements lay typically 10% from the measured ones, and within 25% four times in five, though small ones can be far off."}, "notes": ["The gradients are for atoms at rest. Vzz is the tensor's principal value of largest size. A coupling is the size of eQVzz/h, for the isotope's tabulated quadrupole moment Q (Stone, IAEA, INDC(NDS)-0833, 2021). A site's number counts its element's sites in the structure's order.", "Spin–orbit coupling is left out, which can move the gradients at and beside Tl. In our tests it moved some heavy elements' by next to nothing, and Bi's in Bi₂Se₃ by over half.", "We haven't compared a gradient at Tl1 and Tl2 with measurement, so the known error doesn't cover it.", "The remaining notes are on the crystal's structure and ground state.", "The gap in r²SCAN is typically 20 to 30% too narrow, by our tests.", "With spin–orbit coupling a gap in r²SCAN is usually too narrow, so it needn't be nearer the real one than the gap without."], "caution": "Some of these results are doubtful; see the notes after them.", "structure": {"cell": {"a": 6.325, "b": 7.905, "c": 10.629}, "sites": [["Tl", "4a", 0.0256, 0.0768, 0.0801], ["Tl", "4a", 0.0262, 0.2431, 0.7148], ["Se", "4a", 0.0095, 0.5461, 0.0843], ["O", "4a", 0.0513, 0.9487, 0.5492], ["O", "4a", 0.0781, 0.7429, 0.0519], ["O", "4a", 0.1976, 0.0378, 0.3207], ["O", "4a", 0.2102, 0.4501, 0.1532]], "relaxed_in": "r²SCAN", "starting_structure": "a calculated one from the Materials Project"}, "values": {"sites": {"Tl1": {"Vzz_1e21_V_per_m2": -7.4, "asymmetry": 0.36}, "Tl2": {"Vzz_1e21_V_per_m2": 4.0, "asymmetry": 0.87}, "Se": {"Vzz_1e21_V_per_m2": 0.81, "asymmetry": 0.93}, "O1": {"Vzz_1e21_V_per_m2": 16.6, "asymmetry": 0.05, "Vzz_axis": "towards a neighbouring Se", "isotope": "17O", "quadrupole_coupling_size_MHz": 10.2, "highest_NQR_line_MHz": 3.07}, "O2": {"Vzz_1e21_V_per_m2": 17.2, "asymmetry": 0.08, "Vzz_axis": "towards a neighbouring Se", "isotope": "17O", "quadrupole_coupling_size_MHz": 10.6, "highest_NQR_line_MHz": 3.19}, "O3": {"Vzz_1e21_V_per_m2": 16.7, "asymmetry": 0.05, "Vzz_axis": "towards a neighbouring Se", "isotope": "17O", "quadrupole_coupling_size_MHz": 10.4, "highest_NQR_line_MHz": 3.11}, "O4": {"Vzz_1e21_V_per_m2": 17.0, "asymmetry": 0.05, "Vzz_axis": "towards a neighbouring Se", "isotope": "17O", "quadrupole_coupling_size_MHz": 10.5, "highest_NQR_line_MHz": 3.15}}}, "ground_state": {"method": "r²SCAN", "program": "dft", "energy_above_hull_meV_per_atom": 0, "magnetic_order": "none"}, "notes_on_the_results": {"notes": ["By Löwdin's projections, O2's p orbital along the axis of Vzz holds 1.36 electrons, and the two across it 1.79 each on average; O3's p orbital along the axis of Vzz holds 1.36 electrons, and the two across it 1.78 each on average; O4's p orbital along the axis of Vzz holds 1.36 electrons, and the two across it 1.79 each on average. These counts move charge from anions to cations, so they compare only between sites with like neighbours, and to about 0.03 electron. In our tests such counts followed large changes of a gradient, but not always those of about 10%.", "Where the asymmetry is near 1, Vzz's sign and axis say little.", "The remaining notes are on the crystal's structure and ground state.", "The ground state's band edges weren't searched for again with spin–orbit coupling, so its gap with that may be too wide."]}, "run_times": {"this_property": ["r²SCAN single point with electric field gradients (28 atoms, 72 k-points): 17 s on 16 vCPUs (AMD EPYC).", "r²SCAN single point (28 atoms, 72 k-points): 23 s on 16 vCPUs (AMD EPYC).", "Together these used 11 vCPU-minutes."]}}